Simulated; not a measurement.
{"formula": "CaYSi3", "space_group": "Cmcm", "property": "relaxed structure and formation energy", "method": {"name": "r²SCAN", "program": "dft", "known_error": "On alloys and other crystals with few anions or none in our tests, it missed measured formation enthalpies by 0.05 eV per atom and volumes by 1.5% on average. Its competing phases and elements may have used any of our builds. Put on one zero, their energies agreed within 0.13 meV per atom in nine of ten, but about one magnetic run in fifty ended in another state."}, "notes": ["A learned potential took the relaxation's first steps, and DFT finished it. No distortion of lower symmetry was looked for, except any that an order of spins or orbitals brings, so the crystal may be unstable against one.", "The hull is built from a list of measured and predicted phases of these elements, in the same method. Most of those were relaxed by a learned potential and then loosely by DFT, which in a few left the potential's cell as it was.", "In our tests the cohesive energies of 22 transition metals missed by 0.4 eV per atom on average, and a compound carries its elements' errors in proportion.", "The states at the Fermi level are averaged over about 0.1 eV.", "A label such as Si1 counts that element's sites, in the structure's order.", "The formation energy is relative to fcc Ca, hcp Y (ferromagnetic in r²SCAN, unlike the real metal; the moments lower that metal by about 40 meV per Y atom) and diamond Si.", "Our list of phases has no other structure of this formula, so none was compared."], "structure": {"cell": {"a": 4.235, "b": 24.919, "c": 3.927}, "sites": [["Ca", "4c", 0, 0.2026, 0.25], ["Y", "4c", 0, 0.9316, 0.25], ["Si", "4c", 0, 0.3286, 0.25], ["Si", "4c", 0, 0.5238, 0.25], ["Si", "4c", 0, 0.617, 0.25]], "relaxed_in": "r²SCAN", "before_relaxation": {"source": "a calculated one from the Alexandria database", "space_group": "Cmcm", "cell": {"a": 4.21, "b": 25.031, "c": 3.948}, "sites": [["Ca", "4c", 0, 0.2029, 0.25], ["Y", "4c", 0, 0.9311, 0.25], ["Si", "4c", 0, 0.3284, 0.25], ["Si", "4c", 0, 0.5242, 0.25], ["Si", "4c", 0, 0.6172, 0.25]]}}, "values": {"formation_energy_eV_per_atom": -0.561, "energy_above_hull_meV_per_atom": 74, "cohesive_energy_eV_per_atom": 4.6, "band_gap_eV": 0.0, "states_at_fermi_level_per_eV_per_atom": 0.53, "unenhanced_sommerfeld_coefficient_mJ_per_K2_per_mol_of_atoms": 1.25, "density_g_per_cm3": 3.42, "volume_Å3_per_atom": 20.72, "magnetic_order": "none", "dimensions_of_bonding": 3, "is_polar": false, "nearest_neighbours_Å": {"Si–Si": 2.29, "Ca–Si": 2.99, "Y–Si": 3.09}, "neighbours": {"Ca": "7 Si (4 at 2.99, 2 at 3.00 and 1 at 3.14 Å) and 4 Ca at 3.73 Å", "Y": "12 Si (4 at 3.09, 6 at 3.13 and 2 at 3.33 Å)", "Si1": "2 Si at 2.39 Å (111° apart), 5 Ca (4 at 2.99 and 1 at 3.14 Å) and 2 Y at 3.33 Å", "Si2": "3 Si (2 at 2.29 and 1 at 2.32 Å) and 6 Y (4 at 3.09 and 2 at 3.13 Å)", "Si3": "3 Si (1 at 2.32 and 2 at 2.39 Å), 2 Ca at 3.00 Å and 4 Y at 3.13 Å"}, "shortest_distances_of_other_pairs_Å": {"Ca–Y": 3.88, "Y–Y": 3.93}, "lowest_mixture_of_other_formulas": [{"formula": "Y3Si5", "space_group": "P-62c", "share_of_atoms": 0.533, "formation_energy_eV_per_atom": -0.725, "structure_is_from": "our own calculations"}, {"formula": "Ca3Si4", "space_group": "P6_3/m", "share_of_atoms": 0.467, "formation_energy_eV_per_atom": -0.534, "structure_is_from": "the Materials Project"}], "energy_above_that_mixture_meV_per_atom": 74}, "notes_on_the_results": {"notes": ["No moments survive from a start with parallel spins."]}, "run_times": {"relaxation_and_ground_state": ["The learned potential PET-MAD, first guess at the structure, which DFT may not use (10 atoms): 12 s on 4 vCPUs (AMD EPYC).", "r²SCAN single point, 4 runs (10 atoms): from 9 s (144 k-points, spin-polarised, light settings) to 27 s (440 k-points) on 4 vCPUs, summing to 58 s.", "r²SCAN relaxation (10 atoms, 243 k-points, 6 steps): 7 s on 16 vCPUs (AMD EPYC).", "r²SCAN single point with band energies (10 atoms, 200 k-points, bands at 204 k-points): 10 s on 16 vCPUs (AMD EPYC).", "Together these used 9.2 vCPU-minutes."]}}